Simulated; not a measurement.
{"property": "binding energies and charge levels of a defect pair", "host": "4H-SiC", "formula": "SiC", "space_group": "P6_3mc", "defect": "S on a site of C next to a vacancy of C", "symbol": "S_C–v_C", "method": "The defects' values and the gaps are calculated by DFT, and not measured. The main ones are the hybrid HSE06's, with r²SCAN's beside them where those were obtained. The program is the DFT code, a plane-wave PAW code, at 420 eV, with one mean-value k-point in each supercell. In every functional the cell is held at r²SCAN's lattice, and the host's sites and the distances between them are r²SCAN's. At each charge r²SCAN relaxed many starts in the small cell (sites, bonds made or broken, spins and random moves), and the best of those in the main cell. HSE06 then relaxed the best few at the charges that might be stable, with further starts where a carrier might settle on one atom. In the main cell the lowest states' energies add r²SCAN's change from that k-point to a 2×2×2 mesh. Charged cells have Kumagai and Oba's correction (Phys. Rev. B 89, 195205), by our own code, with the static permittivity. Band edges are the perfect crystal's in the same functional, a hybrid's from a coarse mesh plus r²SCAN's change to a fine one, and they aren't shifted to the measured gap. As a check of the size, r²SCAN's lowest structures were relaxed again in the large cell. There is no spin–orbit coupling, dispersion term or vibrational energy. Each run's spin is collinear and fixed. Open shells with no net spin were tried only on dangling bonds in a covalent crystal, or where some moments had turned over by themselves. Holes on separate anions were mostly tried only with parallel spins, so their net spin is undecided.", "known_error": "Against 60 measured levels of pairs, most of them in Si and none a deep one in an oxide, this method's HSE06 missed by 0.09 eV on average and by at most 0.42, so close levels or spins may be in the wrong order, and 14 of the 60 came out metastable or at or beyond a band's edge. Against 18 measured binding energies HSE06 missed by 0.21 eV on average and by at most 0.74, nearly always binding too strongly. Other functionals' values weren't checked against measurements. Levels in wide-gap oxides and nitrides are probably less sure, since they move with the share of exact exchange. The large cell moved about 95% of r²SCAN's levels and bindings by 0.09 eV or less, though it tends to move a layered host's further. Searching 61 defects again, with three times the random moves, found a lower state in HSE06 for 5 of them, by 0.2 to 0.5 eV, and at 7 of 183 stable charges.", "definitions": "The two parts are nearest neighbours of their kinds of site, and an interstitial lies beside its partner or on an atom beside it. A binding energy is the separate parts' energy less the pair's, so it's positive where they attract. At a fixed charge the parts share it in the cheapest way that their counted states allow, which may leave a hole (h⁺) or an electron (e⁻) to the crystal. At a given Fermi level each has its own stable charge, and electrons come and go at that level. A neutral defect is the lowest of its neutral state and its charged ones with their carriers given to the crystal, at the band's edge or self-trapped. Each charge has the lowest sites, shape and spin that were found for it, so a level may join states on unlike sites. Levels are thermodynamic. Stable charges, structures and unlabelled values are HSE06's. A level at or just beyond an edge is of a localised state, and may lie inside the real gap, above all where HSE06's is too narrow. Another functional's values are for the same charges, from its own valence band, and may lie outside its own gap. They're left out where no such state was obtained in it, or its lowest isn't counted. A state isn't counted if a carrier has over 30% of its weight spread on the far half of the atoms, so shallow, hydrogen-like levels are missing, and such a donor or acceptor shows as charged across the gap. Nor is one in which the host breaks down at an extreme charge, by joining its anions with more holes than the parts bring or by further atoms leaving their sites, though most that have a milder charge's shape do count, as do most pairs with v_O at +2. Such states weren't searched in full. A state's energy is its cell's less the perfect cell's, with its electrons exchanged at the valence band's top and no reservoir for its atoms. Its nearest atoms are in Å from its middle. An atom's moment is the spin in its share of the cell, which can be a neighbour's dangling bond's. A small v is a vacancy.", "notes_with_values_in_HSE06_unless_they_name_another_method": ["Some of these results are doubtful; see the notes after them."], "band_gap_eV": {"HSE06": 3.14, "r2SCAN": 2.6}, "binding_energies": {"at_fixed_charge": [{"reaction": "S_C(+2) + v_C(+2) → S_C–v_C(+4)", "binding_eV": {"HSE06": -1.34, "r2SCAN": -1.35, "r2SCAN_in_the_large_cell": -1.34}}, {"reaction": "S_C(+2) + v_C(+1) → S_C–v_C(+3)", "binding_eV": {"HSE06": -0.22, "r2SCAN": -0.22, "r2SCAN_in_the_large_cell": -0.21}}, {"reaction": "S_C(+2) + v_C(0) → S_C–v_C(+2)", "binding_eV": {"HSE06": 0.97, "r2SCAN": 0.98, "r2SCAN_in_the_large_cell": 0.95}}, {"reaction": "S_C(+1) + v_C(0) → S_C–v_C(+1)", "binding_eV": {"HSE06": 2.04, "r2SCAN": 2.0, "r2SCAN_in_the_large_cell": 1.94}}, {"reaction": "S_C(+1) + v_C(-1) → S_C–v_C(0)", "binding_eV": {"HSE06": 3.08, "r2SCAN": 2.93, "r2SCAN_in_the_large_cell": 2.9}}], "by_fermi_level_in_HSE06": [{"fermi_level": "the valence band's top", "reaction": "S_C(+2) + v_C(+2) → S_C–v_C(+4)", "binding_eV": {"HSE06": -1.34}}, {"fermi_level": "mid-gap", "reaction": "S_C(+2) + v_C(+2) + 3 e⁻ → S_C–v_C(+1)", "binding_eV": {"HSE06": 0.77}}, {"fermi_level": "the conduction band's bottom", "reaction": "S_C(0) + v_C(-2) → S_C–v_C(0) + 2 e⁻", "binding_eV": {"HSE06": 2.3}}], "between_neutral_defects_in_HSE06": {"binding_eV": {"HSE06": 3.13}, "with_their_carriers_in_the_crystal": []}, "further_apart_in_r2SCAN": {"charge": 2, "about": "Some pairings beyond nearest neighbours, on the nearest pair's kinds of site, each relaxed once at its spin, with no search. A negative energy means that it's bound more strongly.", "pairings": [{"sites_apart_Å": 4.35, "energy_above_the_nearest_pair_eV": {"r2SCAN": 0.9}}, {"sites_apart_Å": 4.35, "energy_above_the_nearest_pair_eV": {"r2SCAN": 0.91}}, {"sites_apart_Å": 4.36, "energy_above_the_nearest_pair_eV": {"r2SCAN": 0.94}}]}}, "stable_charges_in_HSE06": [4, 3, 2, 1, 0], "charge_transition_levels": [{"transition": "(+4/+3)", "above_valence_band_eV": {"HSE06": 0.54, "r2SCAN": 0.07, "r2SCAN_in_the_large_cell": 0.08}, "below_conduction_band_in_HSE06_eV": 2.6}, {"transition": "(+3/+2)", "above_valence_band_eV": {"HSE06": 0.57, "r2SCAN": 0.24, "r2SCAN_in_the_large_cell": 0.27}, "below_conduction_band_in_HSE06_eV": 2.57}, {"transition": "(+2/+1)", "above_valence_band_eV": {"HSE06": 1.5, "r2SCAN": 1.06, "r2SCAN_in_the_large_cell": 1.08}, "below_conduction_band_in_HSE06_eV": 1.64}, {"transition": "(+1/0)", "above_valence_band_eV": {"HSE06": 1.68, "r2SCAN": 1.3, "r2SCAN_in_the_large_cell": 1.31}, "below_conduction_band_in_HSE06_eV": 1.46}], "parts_alone": {"S_C": {"stable_charges_in_HSE06": [2, 1, 0], "charge_transition_levels": [{"transition": "(+2/+1)", "above_valence_band_eV": {"HSE06": 2.57, "r2SCAN": 2.08, "r2SCAN_in_the_large_cell": 2.08}, "below_conduction_band_in_HSE06_eV": 0.57}, {"transition": "(+1/0)", "above_valence_band_eV": {"HSE06": 2.77, "r2SCAN": 2.35, "r2SCAN_in_the_large_cell": 2.34}, "below_conduction_band_in_HSE06_eV": 0.37}]}, "v_C": {"stable_charges_in_HSE06": [2, 1, 0, -1, -2], "charge_transition_levels": [{"transition": "(+2/+1)", "above_valence_band_eV": {"HSE06": 1.66, "r2SCAN": 1.21, "r2SCAN_in_the_large_cell": 1.21}, "below_conduction_band_in_HSE06_eV": 1.48}, {"transition": "(+1/0)", "above_valence_band_eV": {"HSE06": 1.75, "r2SCAN": 1.45, "r2SCAN_in_the_large_cell": 1.42}, "below_conduction_band_in_HSE06_eV": 1.39}, {"transition": "(0/-1)", "above_valence_band_eV": {"HSE06": 2.72, "r2SCAN": 2.23, "r2SCAN_in_the_large_cell": 2.26}, "below_conduction_band_in_HSE06_eV": 0.42}, {"transition": "(-1/-2)", "above_valence_band_eV": {"HSE06": 2.74, "r2SCAN": 2.35, "r2SCAN_in_the_large_cell": 2.34}, "below_conduction_band_in_HSE06_eV": 0.4}]}}, "states": [{"method": "HSE06, with r²SCAN's change to the finer mesh in its energy", "charge": 4, "stable_for_fermi_levels_eV": [0.0, 0.54], "net_spin_μB": 0, "structure": "One S lies on a 4-fold site of C, with 4 Si at 2.18 to 2.23 Å. A 4-fold site of C is empty, 2.99 Å from the S.", "energy_eV": {"HSE06": -398.965}, "of_which_Kumagai_Oba_correction_eV": 2.567, "nearest_atoms": ["S 1.50 0.00 -0.01", "Si -0.31 1.00 0.74", "Si -3.13 0.97 0.72", "Si -1.50 -1.99 0.74", "Si 1.59 -2.04 0.75", "Si 1.60 0.01 -2.21", "Si 3.33 1.02 0.74", "Si -1.50 0.00 -2.24"], "next_state_found": {"method": "HSE06, with r²SCAN's change to the finer mesh in its energy", "higher_by_eV": {"HSE06": 0.04}, "net_spin_μB": 0, "structure": "One S lies on a 4-fold site of C, with 4 Si at 2.17 to 2.21 Å. A 4-fold site of C is empty, 3.02 Å from the S."}}, {"method": "HSE06, with r²SCAN's change to the finer mesh in its energy", "charge": 3, "stable_for_fermi_levels_eV": [0.54, 0.57], "net_spin_μB": 1, "structure": "One S lies on a 4-fold site of C, with 4 Si at 2.17 to 2.30 Å. A 4-fold site of C is empty, 2.95 Å from the S. Its largest moments, in μB, are 0.16 on Si, 0.16 on Si, 0.14 on Si and 0.12 on Si.", "energy_eV": {"HSE06": -398.425}, "of_which_Kumagai_Oba_correction_eV": 1.494, "nearest_atoms": ["S -0.75 -0.43 1.20", "Si -0.69 -0.40 -1.10", "Si 0.64 0.37 -3.21", "Si 2.40 -0.48 -0.49", "Si 0.79 2.32 -0.49", "Si 0.98 0.56 2.06", "Si -2.54 0.56 2.03", "Si -0.79 -2.48 2.03"], "next_state_found": {"method": "HSE06, with r²SCAN's change to the finer mesh in its energy", "higher_by_eV": {"HSE06": 0.02}, "net_spin_μB": 1, "structure": "One S lies on a 4-fold site of C, with 4 Si at 2.18 to 2.29 Å. A 4-fold site of C is empty, 2.95 Å from the S. Its largest moments, in μB, are 0.19 on Si, 0.15 on Si, 0.13 on Si and 0.11 on Si."}}, {"method": "HSE06, with r²SCAN's change to the finer mesh in its energy", "charge": 2, "stable_for_fermi_levels_eV": [0.57, 1.5], "net_spin_μB": 0, "structure": "One S lies on a 4-fold site of C, with 4 Si at 2.17 to 2.39 Å. A 4-fold site of C is empty, 2.93 Å from the S. Of the host's other atoms, these have drawn together: Si–Si from 3.08 to 2.42 Å.", "energy_eV": {"HSE06": -397.859}, "of_which_Kumagai_Oba_correction_eV": 0.691, "nearest_atoms": ["S -0.74 -0.43 1.19", "Si -0.67 -0.39 -1.20", "Si 0.84 2.19 -0.47", "Si 2.32 -0.37 -0.47", "Si 0.56 0.32 -3.17", "Si 0.97 0.56 2.09", "Si -0.79 -2.46 2.03", "Si -2.53 0.55 2.03"], "next_state_found": {"method": "HSE06, with r²SCAN's change to the finer mesh in its energy", "higher_by_eV": {"HSE06": 0.05}, "net_spin_μB": 0, "structure": "One S lies on a 4-fold site of C, with 4 Si at 2.18 to 2.34 Å. A 4-fold site of C is empty, 2.91 Å from the S. Of the host's other atoms, these have drawn together: Si–Si from 3.08 to 2.45 Å."}}, {"method": "HSE06, with r²SCAN's change to the finer mesh in its energy", "charge": 1, "stable_for_fermi_levels_eV": [1.5, 1.68], "net_spin_μB": 1, "structure": "One S lies on a 4-fold site of C, with 4 Si at 2.15 to 2.44 Å. A 4-fold site of C is empty, 3.01 Å from the S. Of the host's other atoms, these have drawn together: Si–Si from 3.08 to 2.33 Å. Its largest moments, in μB, are 0.23 on Si, 0.22 on Si and 0.12 on Si.", "energy_eV": {"HSE06": -396.36}, "of_which_Kumagai_Oba_correction_eV": 0.177, "nearest_atoms": ["S -0.76 -0.44 1.22", "Si -0.32 -0.18 -1.16", "Si 0.69 2.20 -0.53", "Si 2.26 -0.50 -0.53", "Si 0.62 0.35 -3.23", "Si 0.96 0.56 2.05", "Si -2.51 0.56 2.01", "Si -0.77 -2.45 2.01"], "next_state_found": {"method": "HSE06", "higher_by_eV": {"HSE06": 0.18}, "net_spin_μB": 1, "structure": "One S lies on a 4-fold site of C, with 4 Si at 2.16 to 2.42 Å. A 4-fold site of C is empty, 3.00 Å from the S. Of the host's other atoms, these have drawn together: Si–Si from 3.08 to 2.34 Å. Its largest moments, in μB, are 0.21 on Si, 0.21 on Si and 0.13 on Si."}}, {"method": "HSE06, with r²SCAN's change to the finer mesh in its energy", "charge": 0, "stable_for_fermi_levels_eV": [1.68, 3.14], "net_spin_μB": 0, "structure": "One S lies on a 4-fold site of C, with 4 Si at 2.16 to 2.44 Å. A 4-fold site of C is empty, 2.99 Å from the S. Of the host's other atoms, these have drawn together: Si–Si from 3.08 to 2.28 Å, Si–Si from 3.08 to 2.47 Å and Si–Si from 3.08 to 2.43 Å.", "energy_eV": {"HSE06": -394.68}, "of_which_Kumagai_Oba_correction_eV": 0, "nearest_atoms": ["S 0.74 1.30 0.00", "Si -0.94 -0.42 0.45", "Si 0.82 -2.08 0.72", "Si -0.78 -1.18 -1.89", "Si -2.40 -2.14 0.72", "Si 2.55 0.37 0.71", "Si 0.80 3.35 0.70", "Si 0.80 1.38 -2.17"], "next_state_found": {"method": "HSE06, with r²SCAN's change to the finer mesh in its energy", "higher_by_eV": {"HSE06": 0.06}, "net_spin_μB": 0, "structure": "One S lies on a 4-fold site of C, with 4 Si at 2.16 to 2.44 Å. A 4-fold site of C is empty, 3.01 Å from the S. Of the host's other atoms, these have drawn together: Si–Si from 3.08 to 2.29 Å, Si–Si from 3.08 to 2.43 Å and Si–Si from 3.08 to 2.44 Å."}}, {"method": "HSE06, with r²SCAN's change to the finer mesh in its energy", "charge": -1, "stable_for_fermi_levels_eV": null, "net_spin_μB": 1, "structure": "One S lies on a 4-fold site of C, with 4 Si at 2.14 to 2.43 Å. Of the host's other atoms, these have drawn together: Si–Si from 3.08 to 2.26 Å, Si–Si from 3.08 to 2.37 Å and Si–Si from 3.08 to 2.39 Å. Its largest moments, in μB, are 0.17 on Si.", "energy_eV": {"HSE06": -391.371}, "of_which_Kumagai_Oba_correction_eV": 0.123}, {"method": "HSE06, with r²SCAN's change to the finer mesh in its energy", "charge": -2, "stable_for_fermi_levels_eV": null, "net_spin_μB": 0, "structure": "One Si lies 0.76 Å from a 4-fold site of C, with 3 Si at 2.21 to 2.27 Å, 1 S at 2.48 Å and 2 C at 2.55 to 2.56 Å. One S lies on a 4-fold site of C, with 4 Si at 2.13 to 2.48 Å. A 4-fold site of Si is empty, 1.15 Å from the Si and 1.73 Å from the S. Those two atoms are 2.48 Å apart.", "energy_eV": {"HSE06": -387.694}, "of_which_Kumagai_Oba_correction_eV": 0.617}], "search": {"charges_tried": [-2, -1, 0, 1, 2, 3, 4, 5, 6], "r2SCAN_relaxations_in_the_small_cell": 488, "r2SCAN_relaxations_in_the_main_cell": 102, "HSE06_relaxations": 32}, "host_crystal": {"lattice": "relaxed in r²SCAN", "primitive_cell_Å": ["3.0775 0.0000 0.0000", "-1.5388 2.6652 0.0000", "0.0000 0.0000 10.0765"], "atoms_Å": ["Si 0.0000 0.0000 10.0762", "Si 0.0000 0.0000 5.0380", "Si 0.0000 1.7768 2.5194", "Si 1.5388 0.8884 7.5577", "C 0.0000 0.0000 1.8885", "C 0.0000 0.0000 6.9268", "C 0.0000 1.7768 4.4143", "C 1.5388 0.8884 9.4526"], "static_permittivity_in_r2SCAN_xx_yy_zz": [9.7, 9.7, 10.4], "supercells": {"small": {"atoms": 96, "nearest_image_Å": 10.7}, "main": {"atoms": 160, "nearest_image_Å": 12.3, "matrix": [[0, 4, 0], [2, -1, -1], [-5, -2, 0]], "k_point": [0.188, 0.145, 0.25]}, "large": {"atoms": 320, "nearest_image_Å": 15.9}}}, "notes_on_the_results": {"notes_with_values_in_HSE06_unless_they_name_another_method": ["S_C–v_C(+4) has a charge correction of 2.6 eV, so its energy is less sure."]}, "run_times": ["search of many r²SCAN relaxations, four at a time, in the small cell, 14 runs (95 to 96 atoms): 532 to 1,204 s each on 16 vCPUs (AMD EPYC, Intel Xeon).", "r²SCAN relaxation, in the main cell, 106 runs: 28 to 279 s each on 8 vCPUs (AMD EPYC, Intel Xeon).", "HSE06 band edges, in the primitive cell (8 atoms): 8 s on 32 vCPUs (AMD EPYC).", "r²SCAN band edges, in the primitive cell, 2 runs (8 atoms): 6 to 10 s each on 32 vCPUs (AMD EPYC).", "HSE06 relaxation, in the main cell, 33 runs: 5 to 16 s each on one H100.", "r²SCAN single point, in the main cell on 2×2×2 k-points, 45 runs: 28 to 79 s each on 16 vCPUs (AMD EPYC).", "r²SCAN single point, in the main cell, 20 runs: 15 to 61 s each on 8 vCPUs (AMD EPYC, Intel Xeon).", "r²SCAN relaxation, in the large cell: 31 s on 32 vCPUs (AMD EPYC).", "r²SCAN relaxation, in the large cell, 6 runs: 5 to 7 s each on one H100."]}